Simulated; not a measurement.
{"formula": "Sr3Ag2Al4", "space_group": "C2/m", "property": "plasma frequency and Fermi velocity", "method": {"name": "r²SCAN", "program": "The DFT code and BoltzTraP2 26.3.1", "known_error": "In our tests on 28 metals, its plasma frequencies missed the measured ones by 13% in the median and were mostly too high, most of all in the magnets Fe and FeSn, at 1.7 and 2.6 times the measured."}, "notes": ["BoltzTraP2 interpolated the bands from 1815 irreducible k-points. The sums over the Fermi surface are at 300 K, without spin–orbit coupling. The plasma frequency is Drude's, unscreened. All electrons are taken to have one mean free path λ, which isn't calculated. Correlations that make electrons heavier are left out."], "structure": {"cell": {"a": 11.833, "b": 4.399, "c": 9.96, "beta": 110.79}, "sites": [["Sr", "2a", 0, 0, 0], ["Sr", "4i", 0.4033, 0, 0.3071], ["Ag", "4i", 0.3204, 0, 0.7082], ["Al", "4i", 0.1658, 0, 0.438], ["Al", "4i", 0.271, 0, 0.9442]], "relaxed_in": "r²SCAN", "starting_structure": "a calculated one from the Alexandria database"}, "values": {"plasma_frequency_eV": 3.18, "rms_fermi_velocity_1e5_m_per_s": 4.57, "resistivity_times_mean_free_path_1e-16_ohm_m2": 24.0, "lowest_plasma_frequency_eV": 2.24, "highest_plasma_frequency_eV": 4.07, "resistivity_times_mean_free_path_along_best_axis_1e-16_ohm_m2": 15.1, "resistivity_times_mean_free_path_along_worst_axis_1e-16_ohm_m2": 43.3}, "ground_state": {"method": "r²SCAN", "program": "dft", "energy_above_hull_meV_per_atom": 52, "magnetic_order": "none"}, "notes_on_the_results": {"notes": ["The plasma frequency is 4.07 eV along b, 2.95 at 15° from c and 2.24 at 15° from the normal to the bc plane, with a root mean square of 3.18. On their own k-mesh, these sums have 0.50 states per eV and atom at the Fermi level.", "The resistivity times λ is 15.1 × 10⁻¹⁶ Ω m² along b, 28.0 at 16° from c and 43.3 at 16° from the normal to the bc plane, with a harmonic mean of 24.0."]}, "run_times": {"this_property": ["r²SCAN single point with band energies, 7 runs (9 atoms, 240 k-points): from 11 s (bands at 112 k-points) to 44 s (bands at 1,815 k-points) on 16 vCPUs (AMD EPYC), summing to 2.3 min.", "BoltzTraP2, band interpolation and Boltzmann transport, 4 runs (9 atoms, 6 bands): from 5 s (112 irreducible k-points) to 19 s (1,815 irreducible k-points) on 4 vCPUs (Intel Xeon), summing to 34 s.", "Together these used 40 vCPU-minutes."]}}